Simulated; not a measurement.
{"property": "XPS core-level shifts at a defect", "host": "zinc-blende ZnS", "formula": "ZnS", "space_group": "F-43m", "defect": "Na on a site of Zn next to an interstitial H", "symbol": "Na_Zn–H_i(0)", "charge": 0, "series": ["Core-level shifts of Na in zinc-blende ZnS", "Core-level shifts of the host's atoms around a guest on a site of Zn next to an interstitial H in zinc-blende ZnS"], "method": "Every value is calculated by DFT, and not measured, in the plane-wave PAW program VASP 6.6.1. The cell has 216 sites, on a lattice from r²SCAN in our DFT code, with one mean-value k-point, a cutoff of 320 eV, a finer grid for the density than usual and the PAW files H, Na_pv, S_GW and Zn. The start is the lowest state of this charge in an earlier search of many sites, shapes and spins, in r²SCAN and HSE06. Its relaxation is in the meta-GGA r²SCAN, as a closed shell. That state's bonds, charges and core levels are used to choose at most three atoms, within 5.5 Å of the defect. On that structure, r²SCAN, the screened hybrid HSE06 and the GGA PBEsol give each one's binding energy as the difference of two total energies (ΔSCF), without and with a whole core hole. Its electron leaves the cell, the valence electrons relax, and the atoms and the other core electrons are held. The hole has no spin, and there is no spin–orbit coupling. Such an energy holds a constant of the PAW file, so only its shift is given, from a reference in the same supercell. Our own code aligns each cell with the perfect one by its far atoms' core levels, and takes out the potential of a charged defect's images, as Kumagai and Oba's point charges (Phys. Rev. B 89, 195205) in the crystal's calculated static permittivity. Bader charges are from critic2, with the smooth valence density summed in the whole density's basins, so they can differ from all-electron ones. The warm-ups start from neutral atoms' density, which in a charged cell draws a harmless warning from VASP's mixer (BRMIX).", "definitions": "A positive shift is to a higher binding energy. It's that between two peaks of one sample, with one Fermi level, in the limit of few defects. A defect that moves the Fermi level also moves all the peaks together, which isn't counted. A charged defect's own potential is counted, with no screening by free carriers or by a nearby defect of the other sign. The initial-state part is from the Kohn–Sham core level in the ground state, and the screening part is the rest, which is negative where the electrons screen the hole better than at the reference. The final state is the one that an SCF with a closed shell reached, and there are no satellites, widths or intensities. Few atoms lie beside a dilute defect, so a shift doesn't show that its peak could be seen. A small v is a vacancy.", "lab_check": "This method missed its lab check, whose mark was a mean miss of 25%. On 36 shifts of a host's atom with one or two known bonds changed, r²SCAN's mean miss was 0.63 eV, or 56% of the measured shifts' mean size (59% in HSE06 and 52% in PBEsol). Of the 34 that were measured at 0.3 eV or more, it gave 33 the right sign and 1 almost no shift, but it gave the smaller shift of Si–H in silicon the wrong sign. All are lines of O, C, Si, Ge or As, so no metal's line was checked, and none was measured at a lone defect in a bulk crystal. They are of the same bond at a surface, at an interface or in a film, where its strain, screening and charge differ. Our shift was too large in 13 of the 14 where our defect was charged (mostly O–H), and too small in 15 of the 22 where it was neutral. On 6 shifts between two forms of a guest, mostly in heavily doped or implanted samples, r²SCAN's mean miss was 2.55 eV (89%), with every sign right. Most of that miss is from two shifts in SiO₂ between forms of opposite charge, which it made about 2.5 times too large.", "known_error": "In our tests in r²SCAN, a cell about twice as large moved 35 shifts at 16 charged defects by a mean 0.02 eV (1.5% of their mean size) and at most 0.08, and 12 shifts at 6 neutral ones by a mean 0.04 eV (6%) and at most 0.15, at a deep defect in silicon. A cutoff of 600 eV with harder PAW files for the light elements moved 20 shifts by a mean 0.01 eV (0.7%). Like atoms' core levels in the perfect cells differ by up to 0.04 eV, and mostly by under 0.01, so a shift of under 0.1 eV means little. Searching 61 defects again, with three times the random moves, found a lower state at 7 of their 183 stable charges (4%).", "notes": ["In r²SCAN 0.09 electrons lie in Bader basins with no nucleus, in the vacancy or in bonds, and no atom's charge counts them.", "H has no core level.", "In our tests on a few gas molecules, the frozen core of this PAW file for S made S 2p shifts about 6% larger than all-electron ΔSCF's in PySCF."], "lines": [{"line": "Na 1s", "atom": "Na1", "which": "the defect's own Na", "neighbours_in_r²SCAN": "6 S at 2.53 to 3.13 Å and 3 Zn at 2.84 Å", "Bader_charge_in_r²SCAN_e": 0.82, "against": "the line of Na_Zn(-1) in the same crystal", "shift_eV": {"r²SCAN": 1.11, "HSE06": 1.1, "PBEsol": 0.98}, "agreement_between_methods": "The three methods agree on the sign. They span 0.13 eV, or 12% of their mean size.", "parts_in_r²SCAN_eV": {"initial_state": 1.18, "screening": -0.07}, "alignment_and_images_included_in_r²SCAN_eV": 0.29, "reference_sites_in_r²SCAN": [{"neighbours": "4 S at 2.55 to 2.56 Å", "Bader_charge_e": 0.82}]}, {"line": "S 2p", "atom": "S3", "which": "an S that is bonded to H, and is on or near a site of its own, 1.4 Å from the nearest part of the defect", "neighbours_in_r²SCAN": "1 H at 1.35 Å and 3 Zn at 2.40 Å", "Bader_charge_in_r²SCAN_e": -0.37, "against": "the line of S in the perfect crystal", "shift_eV": {"r²SCAN": 1.26, "HSE06": 1.3, "PBEsol": 1.1}, "agreement_between_methods": "The three methods agree on the sign. They span 0.20 eV, or 16% of their mean size.", "parts_in_r²SCAN_eV": {"initial_state": 0.93, "screening": 0.33}, "alignment_and_images_included_in_r²SCAN_eV": 0.0, "reference_sites_in_r²SCAN": [{"neighbours": "4 Zn at 2.33 Å", "Bader_charge_e": -0.94}]}, {"line": "Zn 2p", "atom": "Zn7", "which": "the Zn whose bonds the defect changes most, or one of several such, which is on or near a site of its own, 2.8 Å from the nearest part of the defect", "neighbours_in_r²SCAN": "4 S at 2.28 to 2.40 Å and 1 Na at 2.84 Å", "Bader_charge_in_r²SCAN_e": 0.91, "against": "the line of Zn in the perfect crystal", "shift_eV": {"r²SCAN": 0.03, "HSE06": 0.03, "PBEsol": 0.02}, "agreement_between_methods": "The three methods agree that it's within 0.1 eV of zero. They span 0.01 eV.", "parts_in_r²SCAN_eV": {"initial_state": 0.05, "screening": -0.02}, "alignment_and_images_included_in_r²SCAN_eV": 0.0, "reference_sites_in_r²SCAN": [{"neighbours": "4 S at 2.33 Å", "Bader_charge_e": 0.94}]}], "structure_in_r²SCAN": {"shape": "One Na lies between the sites, with 6 S at 2.53 to 3.13 Å, 1 H at 2.72 Å and 3 Zn at 2.84 Å. One H lies between the sites, with 1 S at 1.35 Å. A 4-fold site of Zn is empty, 1.57 Å from the Na and 1.15 Å from the H. Those two atoms are 2.72 Å apart.", "largest_force_eV_per_Å": 0.03, "triplet_above_the_closed_shell_at_this_structure_and_k_point_eV": 3.16, "nearest_and_most_shifted_atoms": {"columns": "atom, x, y and z (Å from the defect's middle), Bader charge (e), and initial-state shift (eV; Na 1s, S 2p and Zn 2p) from its own site in the perfect crystal, or for one of the defect's own atoms from its reference", "rows": ["Na1 0.825 0.827 -0.827 +0.82 +1.18", "H2 -0.744 -0.747 0.748 +0.01 –", "S3 -1.526 -1.528 1.525 -0.37 +0.93", "S4 1.357 1.359 1.584 -1.02 -0.73", "S5 1.354 -1.586 -1.356 -1.02 -0.73", "S6 -1.587 1.358 -1.358 -1.02 -0.73", "Zn7 2.689 -0.237 -2.690 +0.91 +0.05", "Zn8 -0.238 2.688 -2.694 +0.91 +0.05", "Zn9 2.691 2.693 0.233 +0.91 +0.05", "Zn10 -2.823 0.014 2.824 +0.94 +0.20", "Zn11 0.013 -2.826 2.826 +0.94 +0.20", "Zn12 -2.829 -2.826 -0.014 +0.94 +0.20", "S13 1.249 3.900 -1.252 -0.97 +0.03", "S14 1.252 1.251 -3.902 -0.97 +0.03", "S15 3.901 1.251 -1.252 -0.97 +0.03", "Zn16 2.657 -0.059 2.801 +0.94 -0.15", "Zn17 -0.059 2.659 2.803 +0.94 -0.15"]}, "references": {"Na_Zn(-1)": "One Na lies on a 4-fold site of Zn, with 4 S at 2.55 to 2.56 Å."}, "primitive_cell_Å": ["2.6951 -2.6951 0.0000", "-2.6951 0.0000 -2.6951", "2.6951 2.6951 0.0000"], "supercell_matrix": [[-3, 0, 3], [-3, 0, -3], [-3, -6, -3]], "nearest_image_Å": 16.2}, "run_times": ["r²SCAN relaxation in VASP, with core levels and a triplet's single point, 2 runs (216 to 217 atoms): 1,326 to 1,697 s each on 16 vCPUs (AMD EPYC).", "r²SCAN relaxation of the perfect cell in VASP, with core levels (216 atoms): 794 s on 16 vCPUs (Intel Xeon).", "r²SCAN single point in VASP, and its Bader charges in critic2, 3 runs (216 to 217 atoms): 887 to 1,267 s each on 16 vCPUs (AMD EPYC, Intel Xeon).", "r²SCAN single points without a core hole and with each, in VASP, from a semilocal warm-up, 4 runs (216 to 217 atoms): 1,336 to 3,009 s each on 16 vCPUs (AMD EPYC).", "HSE06 single point without a core hole, in VASP, from a semilocal warm-up, 3 runs (216 to 217 atoms): 3,442 to 4,159 s each on 16 vCPUs (AMD EPYC, Intel Xeon).", "HSE06 single point with a core hole, in VASP, from a semilocal warm-up, 6 runs (216 to 217 atoms): 3,195 to 4,810 s each on 16 vCPUs (AMD EPYC, Intel Xeon).", "PBEsol single points without a core hole and with each, in VASP, from a semilocal warm-up, 4 runs (216 to 217 atoms): 729 to 2,725 s each on 16 vCPUs (AMD EPYC, Intel Xeon).", "PBEsol single point without a core hole, in VASP, from a semilocal warm-up (216 atoms): 475 s on 16 vCPUs (AMD EPYC)."]}